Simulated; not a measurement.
{"formula": "Nb5Ge", "space_group": "Cmmm", "property": "optical response and colour of a metal", "method": {"name": "r²SCAN", "program": "dft", "known_error": "In our tests on 21 metals, its reflectance near 633 nm missed the measured one by 4 percentage points in the median, but by 19 to 28 in copper, TiN and AuAl₂, and in an earlier test by 38 in VN."}, "notes": ["The spectrum is that of independent particles, without local fields or spin–orbit coupling. The free electrons' damping isn't calculated, but taken as 0.1 eV. The transitions between bands are smeared by 0.1 eV, and their lifetimes, which would smooth peaks and dips, are left out.", "A reflectance is a flat surface's at normal incidence, and the colour is that of its mirror reflection in daylight. They and ε are means over polarisations. The film is free-standing and has that mean ε, and the sunlight is AM1.5G. The sphere is far smaller than the wavelength, and a value for a range is a mean over photon energy. The dip is the lowest clear local minimum from 390 to 750 nm, and its place is only rough.", "The lowest plasmon is taken as the first energy at which ε₁ rises through zero with an ε₂ under 2, or under 5 if that zero is sharp. The strongest peak of energy loss can lie far higher. Over 8 eV ε₁ often grazes zero, so the plasmon can be many eV wide, and another zero could have counted. Its energy hasn't been tested against measurement."], "values": {"unscreened_plasma_energy_of_free_electrons_eV": 3.75, "least_unscreened_plasma_energy_over_polarisations_eV": 3.29, "polarisation_of_plasmon_and_onset": "along c", "lowest_plasmon_eV": 20.98, "interband_onset_eV": null, "reflectance_percent": {"450 nm": 52, "550 nm": 57, "633 nm": 63, "650 nm": 64}, "permittivity_at_633_nm": {"ε1": -6.1, "ε2": 27}, "dip_in_reflectance": {"wavelength_nm": 440, "reflectance_percent": 52}, "interband_ε2": {"0.5 eV": 111, "0.75 eV": 66, "1 eV": 49, "1.25 eV": 47, "1.5 eV": 43, "2 eV": 26, "3 eV": 20, "5 eV": 15}, "plasmonic_quality_−ε1/ε2_at_633_nm": 0.22, "colour_CIELAB": {"L*": 81, "a*": 3, "b*": 5, "C*": 6}, "sunlight_absorbed_by_an_opaque_piece_percent": 37, "daylight_through_a_10_nm_film_percent": 19, "width_of_hyperbolic_range_eV": 0.0, "absorption_of_a_small_sphere_in_water_um2_per_um3": {"400 to 700 nm": 12, "700 to 1350 nm": 3.2}, "mean_interband_ε2_from_800_to_2500_nm": 58}, "structure": {"cell": {"a": 4.425, "b": 13.628, "c": 3.477}, "sites": [["Nb", "2a", 0, 0, 0], ["Nb", "4i", 0, 0.3335, 0], ["Nb", "4j", 0, 0.1599, 0.5], ["Ge", "2c", 0.5, 0, 0.5]], "relaxed_in": "r²SCAN", "starting_structure": "a calculated one from the Alexandria database"}, "ground_state": {"method": "r²SCAN", "program": "dft", "energy_above_hull_meV_per_atom": 67, "magnetic_order": "none"}, "notes_on_the_results": {"notes": ["The free electrons' plasma energy is 3.75 eV (3.3 along a, 3.4 along b and 4.4 along c). The plasmon is given for light polarised along c, where the crystal conducts best. That polarisation's ε₁ first rises through zero at 1.06 eV, but with an ε₂ of 50 that is too damped to count as a plasmon. The lowest zero that is sharp, or has little loss, is the plasmon at 20.98 eV.", "For light polarised along c, the ε₂ of the transitions between bands is already over 1 at 0.3 eV, the lowest energy that is looked at, so no onset is given. A clear window, in which it stays under 1 just above the plasmon, is looked for only where the plasmon lies under 5 eV.", "At 633 nm, depending on the polarisation, it reflects 61% along a, 62% along b and 65% along c, a contrast of 4 points.", "The absorption of a small sphere of it in water has no strong, clear peak between 0.5 and 5 eV, but rises to 35 μm² per μm³ by 5 eV. The sphere's plasmon needs ε₁ near −3.5 and a small ε₂.", "From 3.50 eV to 4.04 eV, ε₁ is negative for one polarisation and positive for another, and that is the widest of several such stretches. But to count as hyperbolic it has to be larger in size than ε₂ in both, and no such range is 0.05 eV wide. Within that stretch it comes nearest at 3.92 eV, where ε is 1.7 + 21i along a, −1.3 + 20i along b and −1.1 + 18i along c."]}, "run_times": {"this_property": ["r²SCAN single point with independent-particle optics (6 atoms, 560 k-points, 57 empty bands): 34 min on 4 vCPUs (AMD EPYC)."]}}